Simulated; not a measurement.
{"formula": "IrAl", "space_group": "Pm-3m", "property": "relaxed structure and ground state", "method": {"name": "r²SCAN-L", "program": "VASP 6.6.1", "in_general": "The crystal is relaxed with density functional theory in VASP, a plane-wave PAW code, using r²SCAN-L, a meta-GGA functional that takes the density's Laplacian in place of the orbitals' kinetic energy, with spin. DFT starts from a learned potential's guess (PET-MAD or PET-OMat) where that lies near the starting structure, and from the starting structure too where the guess goes far. A few collinear magnetic orders are tried wherever a moment survives, and the relaxation keeps the starting symmetry unless such an order lowers it. All this is at 0 K, for perfectly ordered crystals, without zero-point energy, spin–orbit coupling, a Hubbard U or long-range dispersion forces. VASP gives the energies, forces and stresses, and our own optimiser moves the atoms and the cell, with the stress corrected for the finite cutoff. With moments it converges badly in VASP at these settings. In our tests on 16 small magnets a tenth of its runs failed, and only four crystals had a result after four or more hours on 16 CPUs. Four elements that it doesn't take here converged in it to energies that seem too low by over 0.1 eV per atom, and a compound could do the same.", "caveats": ["In our tests this functional took one or more elements, which it isn't run on, to energies that seem too low by over 0.1 eV per atom. A compound could do the same."]}, "values": {"volume_Å3_per_atom": 13.56, "density_g_per_cm3": 13.43, "formation_energy_eV_per_atom": -0.95, "band_gap_eV": 0.0, "magnetic_order": "none"}, "structure": {"cell": {"a": 3.004}, "sites": [["Ir", "1a", 0, 0, 0], ["Al", "1b", 0.5, 0.5, 0.5]], "relaxed_in": "r²SCAN-L", "starting_structure": "a calculated one from the Open Quantum Materials Database", "before_relaxation": {"space_group": "Pm-3m", "cell": {"a": 2.998}, "sites": [["Ir", "1a", 0, 0, 0], ["Al", "1b", 0.5, 0.5, 0.5]]}}, "notes_on_the_results": {"notes": ["Relaxed IrAl: space group Pm-3m, 2 atoms in the primitive cell, 13.56 Å³ per atom, 13.43 g/cm³", "Neighbours: Ir has 8 Al at 2.60 Å and 6 Ir at 3.00 Å. Al has 8 Ir at 2.60 Å and 6 Al at 3.00 Å.", "Formation energy: −0.950 eV per atom, from fcc Ir (space group Fm-3m) and fcc Al (space group Fm-3m).", "Magnetism: no moments. No lower state came from starting with parallel spins.", "Band gap (r²SCAN-L): none, so it is a metal. Its electrons could fill whole bands, but these overlap the next by at least 1.78 eV. The density of states at the Fermi level, averaged over about 0.1 eV, is 0.22 per eV per atom."]}, "run_times": {"this_calculation": ["The learned potential PET-MAD, first guess at the structure, which DFT may not use (2 atoms): 12 s on 4 vCPUs (AMD EPYC).", "VASP, r²SCAN-L single point, 3 runs (2 atoms, light settings): from 34 s (1,458 k-points) to 65 s (1,458 k-points, spin-polarised) on 4 vCPUs (AMD EPYC), summing to 2.4 min.", "The learned potential PET-OMat, finite-difference Hessian to precondition DFT's relaxation, 2 runs (2 atoms): 10 to 12 s each on 4 vCPUs (AMD EPYC).", "VASP, r²SCAN-L relaxation, 2 runs (2 atoms, 3 steps): 75 s (13×13×13 k-mesh) and 2.4 min (4,000 k-points) on 4 vCPUs (AMD EPYC).", "VASP, r²SCAN-L single point with band energies (2 atoms, 1,458 k-points, bands at 146 k-points): 78 s on 4 vCPUs (Intel Xeon).", "Together these used 31 vCPU-minutes."]}}